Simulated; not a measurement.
{"formula": "Cu2CdGeSe3S", "space_group": "Cm", "property": "point defect", "of": {"defect": "Sb on Ge's site"}, "method": {"name": "HSE06 supercell at one k-point, with the atoms held where r²SCAN left them after a search in PBEsol, and corrected for its size", "program": "VASP 6.6.1, with our DFT code for the band gap and the permittivities, our DFT code for the step to the valence-band top, and pydefect 0.10.1 for the correction", "known_error": "Twenty donors' levels were 0.13 eV from measured ones on average, but the eight deeper than 0.1 eV were 0.3 off and the worst 1.2. Any check of this hybrid's levels against measurement, here or in the notes, used r²SCAN's step from the supercell's highest filled level to the valence-band top. None was repeated with the hybrid's own step, which is used here. That step is calculated in our DFT code, and is taken to be the same in VASP."}, "notes": ["Only the nearest neighbours are listed, so longer bonds may be left out.", "The remaining notes are on the crystal's structure and ground state.", "r²SCAN puts Cu's and Ag's filled d levels too high, so such a compound's gap is typically 0.6 to 1.1 eV too narrow, and can close."], "caution": "Some of these results are doubtful; see the notes after them.", "structure": {"cell": {"a": 8.054, "b": 8.074, "c": 6.76, "beta": 126.05}, "sites": [["Cu", "4b", 0, 0.2356, 0], ["Cd", "2a", 0.4869, 0, 0.4781], ["Ge", "2a", 0.9993, 0, 0.4831], ["Se", "2a", 0.6307, 0, 0.2102], ["Se", "4b", 0.1311, 0.2315, 0.757], ["S", "2a", 0.0929, 0, 0.2239]], "relaxed_in": "r²SCAN", "starting_structure": "a calculated one from the Open Quantum Materials Database"}, "values": {"host_band_gap_eV": 1.02, "stable_charges": [1, 0], "transition_levels": [{"charges": "+1/0", "above_valence_band_eV": 0.78, "below_conduction_band_eV": 0.24}]}, "ground_state": {"method": "r²SCAN", "program": "our DFT code", "energy_above_hull_meV_per_atom": 9, "magnetic_order": "none"}, "notes_on_the_results": {"notes": ["Charges from +1 to −1 were calculated, in a supercell of 48 atoms whose images lie 10.5 Å apart. There, at one mean-value k-point, away from Γ, VASP relaxed eleven defect structures with PBEsol, and then, with r²SCAN, the best at each charge that the defect held. A relaxation stops, often at its first step in the second functional, once it is predicted to gain under 4 meV more in the first or 8 meV in the second, and that gain is counted. One that runs out of steps may have up to 50 meV left. The size correction (after Kumagai and Oba) uses a static permittivity of 11.6 to 12.0 by axis, from our DFT code's perturbation theory with r²SCAN. That functional gives this crystal a direct gap of only 0.30 eV, so the permittivity is a rough one, from a coarse k-mesh that avoids the points of high symmetry.", "VASP then ran HSE06 on three of the defect's structures and on the perfect cell, with the atoms held. Those are the states that were stable in r²SCAN or might become so, and the hybrid hasn't tested any other charge. The valence-band top is the perfect cell's highest level, moved by HSE06's own step from its k-point to the true top, and the gap of 1.0 eV is HSE06's by our DFT code. The step from the perfect cell's highest filled level to the valence-band top is 0.19 eV, by two HSE06 runs in our DFT code on r²SCAN's structures: the perfect supercell at its one k-point, and the crystal's own cell on a k-mesh. Having only one k-point shifts that level, usually downwards through the exact exchange, and counting the step from it cancels that error.", "As the Fermi level rises through the gap, the defect's charge goes from +1 to 0. (+1/0) lies 0.78 eV above the valence-band top and 0.24 eV below the conduction-band bottom. No negative state was found to be stable in the gap (though the crossing (0/−1) lies only 0.17 eV inside the conduction band).", "Counting from the valence-band top, the study from r²SCAN's energies, in the same gap, has (+1/0) at 0.77 eV.", "At a charge of +1, it has 1 S at 2.46 Å and 3 Se at 2.57 Å, where Ge had 1 S at 2.28 Å and 3 Se at 2.40 Å. At a charge of 0, with one unpaired electron and 74% of the atoms' spin on three Se, one S and one Sb, it has 1 S at 2.56 Å and 3 Se at 2.66 Å, where Ge had 1 S at 2.28 Å and 3 Se at 2.40 Å.", "Not every starting structure settled in the search for a distortion that traps an electron at a charge of +1, so a lower state at a charge of 0 may have been missed."]}, "run_times": {"this_property": ["Our DFT code, r²SCAN single point (8 atoms, 60 k-points): 16 s on 4 vCPUs (Intel Xeon Platinum 8175M).", "Our DFT code, HSE06 single point with band energies (8 atoms, 80 k-points, bands at 1 k-point): 80 s on 16 vCPUs (AMD EPYC).", "Our DFT code, r²SCAN single point with band energies (8 atoms, 5×5×5 k-mesh, bands at 4 k-points): 15 s on 4 vCPUs (AMD EPYC).", "Our DFT code, r²SCAN DFPT permittivity and Born charges with their ground state (8 atoms, 48 k-points): 2.5 min on 16 vCPUs (AMD EPYC).", "Our DFT code, r²SCAN DFPT Γ-point phonons with their ground state (8 atoms, 48 k-points): 15 min on 16 vCPUs (AMD EPYC).", "pydefect, finite-size charge corrections, 12 runs: 2 s each on 4 vCPUs, summing to 24 s.", "Our DFT code, HSE06 single point of the perfect supercell for the step to the valence-band top (48 atoms, 1 k-point): 47 s on 16 vCPUs (Intel Xeon).", "Our DFT code, HSE06 single point with band edges for the step to the valence-band top (8 atoms, 125 k-points): 50 s on 16 vCPUs (Intel Xeon).", "Its runs, timed or not, include those on the perfect crystal, and the semilocal search for the defect's structures."]}}